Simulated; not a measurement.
{"formula": "CsF", "space_group": "Fm-3m", "property": "relaxed structure and ground state", "method": {"name": "PBEsol", "program": "dft", "in_general": "The crystal is relaxed with density functional theory in a plane-wave PAW code, using PBEsol, a GGA functional, with spin. DFT starts from a learned potential's guess (PET-MAD or PET-OMat) where that lies near the starting structure, and from the starting structure too where the guess goes far. A few collinear magnetic orders are tried wherever a moment survives, and the relaxation keeps the starting symmetry unless such an order lowers it. All this is at 0 K, for perfectly ordered crystals, without zero-point energy, spin–orbit coupling, a Hubbard U or long-range dispersion forces."}, "values": {"volume_Å3_per_atom": 26.41, "density_g_per_cm3": 4.78, "formation_energy_eV_per_atom": -2.657, "band_gap_eV": 5.39, "least_direct_gap_eV": 5.64, "magnetic_order": "none"}, "structure": {"cell": {"a": 5.956}, "sites": [["Cs", "4a", 0, 0, 0], ["F", "4b", 0.5, 0.5, 0.5]], "relaxed_in": "PBEsol", "starting_structure": "a measured one from the Crystallography Open Database", "before_relaxation": {"space_group": "Fm-3m", "cell": {"a": 6.008}, "sites": [["Cs", "4a", 0, 0, 0], ["F", "4b", 0.5, 0.5, 0.5]]}}, "measured": ["Measured at an unlisted temperature: a = 6.008 Å (Wyckoff, Crystal Structures, volume 1, 1963; COD 9008621). The relaxed volume is 2.6% smaller."], "notes_on_the_results": {"notes": ["Relaxed CsF: space group Fm-3m, 2 atoms in the primitive cell, 26.41 Å³ per atom, 4.78 g/cm³", "Neighbours: Cs has 6 F at 2.98 Å [CsF₆ octahedron]. F has 6 Cs at 2.98 Å.", "Formation energy: −2.657 eV per atom, from bcc Cs (space group Im-3m) and F₂ molecules.", "Magnetism: no moments survive from a start with parallel spins.", "Band gap (PBEsol): 5.39 eV, indirect, from X to Γ. The least direct gap is 5.64 eV, at X."]}, "run_times": {"this_calculation": ["PBEsol single point, 2 runs (2 atoms): 1 s (6×6×6 k-mesh, spin-polarised) and 2 s (9×9×9 k-mesh) on 4 vCPUs (Intel Xeon).", "PBEsol relaxation (2 atoms, 6×6×6 k-mesh, 4 steps): 11 s on 4 vCPUs (Intel Xeon).", "PBEsol single point with band energies, 2 runs (2 atoms, 6×6×6 k-mesh): 1 s (bands at 46 k-points) and 2 s (bands at 6 k-points) on 4 vCPUs (Intel Xeon).", "Together these used 68 vCPU-seconds."]}}